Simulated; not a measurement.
{"formula": "CsLiCu2Cl4", "space_group": "I222", "property": "band gap", "method": {"name": "HSE06, without phonons or spin–orbit coupling, but for the values that name the coupling", "program": "dft", "known_error": "In our tests on 80 compounds of Cu or Ag, HSE06 missed the measured gap by 0.35 eV on average, and was usually too narrow."}, "notes": ["Coordinates of k are in the reciprocal axes of the conventional cell.", "The remaining notes are on the crystal's structure and ground state.", "r²SCAN binds monovalent Cu in halides too weakly against divalent Cu and the metal, by 0.3 to 0.5 eV for each Cu atom in our tests against measurement. So it makes the real CuCl, CuBr and CuI unstable, and halides with less Cu too stable."], "structure": {"cell": {"a": 6.262, "b": 7.847, "c": 8.659}, "sites": [["Cs", "2a", 0, 0, 0], ["Li", "2c", 0, 0, 0.5], ["Cu", "4j", 0, 0.5, 0.1482], ["Cl", "8k", 0.2277, 0.1613, 0.3367]], "relaxed_in": "r²SCAN+rVV10", "starting_structure": "a calculated one from the Alexandria database"}, "values": {"band_gap_eV": 3.96, "gap_type": "indirect", "valence_top_at": "zone-boundary point k = (0, 0, 1)", "conduction_bottom_at": "Γ", "least_direct_gap_eV": 4.66, "least_direct_gap_at": "Γ", "band_gap_with_spin_orbit_eV": 3.95}, "ground_state": {"method": "r²SCAN+rVV10", "program": "dft", "energy_above_hull_meV_per_atom": 56, "band_gap_eV": 2.71, "magnetic_order": "none"}, "notes_on_the_results": {"notes": ["The gap with spin–orbit coupling is HSE06's, less the 0.01 eV that the coupling takes from the gap in r²SCAN on this structure."]}, "run_times": {"this_property": ["HSE06 single point with band energies (8 atoms, 45 k-points, bands at 5 k-points): 9 s on 16 vCPUs (AMD EPYC).", "r²SCAN single point, 2 runs (8 atoms): 10 s (192 k-points) and 11 s (45 k-points) on 4 vCPUs.", "r²SCAN single point with band energies, 2 runs (8 atoms, 45 k-points): 10 s (bands at 51 k-points) and 15 s (bands at 8 k-points) on 4 vCPUs.", "r²SCAN+SOC single point with band energies (8 atoms, 45 k-points, with a search for the band edges over many further k-points): 13 s on 16 vCPUs (AMD EPYC).", "Together these used 8.9 vCPU-minutes.", "Of these, the runs added for a study of the band edges with spin–orbit coupling (methods run: r²SCAN, r²SCAN+SOC) used 6.5 vCPU-minutes.", "A calculation may also rest on runs that weren't added for it."]}}